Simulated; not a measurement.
{"formula": "AgSb2TeSe3", "space_group": "R-3m", "property": "orbital make-up of the electronic states", "method": {"name": "r²SCAN+rVV10, with Löwdin's projections of the states", "program": "our DFT code", "known_error": "In our tests on 61 crystals, our DFT code and VASP agreed within 0.05 eV on a centre and 1 point on a share nine times in ten, but another choice of orbitals often changes a share by 10 to 60% of itself, and typically moves a centre by 0.1 eV, or by 0.3 for an early metal's d and 0.7 for a metal's p."}, "notes": ["Our DFT code projects the states on free atoms' orbitals, made orthogonal by Löwdin's method, and our own script averages over energy, so counts and shares are approximate.", "A shell's centre is the mean energy of the middle 80% of its filled states, over all its element's atoms, and its marks are the means around their 10% and 90% points. Its count includes its share of the bonds, so a formally empty shell has one too.", "Energies are from the Fermi level, and states are counted down to −12 eV, or −17 for Sb 5s, Sb 5p, Te 5s, Te 5p and Se 4p. A shell may have gaps between its marks, so its centre is a mean and needn't be a level. Weight in a distant band can pull a mark far out, and the centre too.", "Densities of states are of both spins, and are converged to about 5%, except beside narrow peaks and in dips. Those at the Fermi level are averaged over about 0.1 eV, so beside a steep edge they take in its tail.", "The rest of the states lies in shells that aren't named, such as most elements' outer s, or in no orbital, as between the atoms. Most metals' empty p shells aren't projected on, so their neighbours' counts and shares take in part of that weight.", "These states are calculated without spin–orbit coupling, which would split Sb 5p, Se 4p and Te 5p."], "values": {"filled_shells": {"Ag 4d": {"electrons_per_atom": 9.8, "centre_eV": -4.05, "lower_mark_eV": -4.9, "upper_mark_eV": -2.2}, "Sb 5s": {"electrons_per_atom": 1.9, "centre_eV": -8.65, "lower_mark_eV": -12.9, "upper_mark_eV": -1.2}, "Sb 5p": {"electrons_per_atom": 2.5, "centre_eV": null, "lower_mark_eV": null, "upper_mark_eV": -2.1}, "Te 5s": {"electrons_per_atom": 1.9, "centre_eV": -11.13, "lower_mark_eV": -11.7, "upper_mark_eV": -6.9}, "Te 5p": {"electrons_per_atom": 4.3, "centre_eV": -2.49, "lower_mark_eV": -5.6, "upper_mark_eV": -0.6}, "Se 4p": {"electrons_per_atom": 4.6, "centre_eV": -2.82, "lower_mark_eV": -5.9, "upper_mark_eV": -0.6}}, "states_at_the_fermi_level_per_eV_per_atom": 0.43, "mean_states_per_eV_per_atom_in_ranges_from_the_fermi_level": {"−1.5 to 0 eV": 0.65, "−0.3 to 0 eV": 0.48, "0 to 0.3 eV": 0.4, "0 to 1.5 eV": 0.13}, "shares_at_the_fermi_level_percent": {"Se 4p": 48, "Te 5p": 26, "Sb 5s": 17, "Ag 4d": 4, "Sb 5p": 2, "the rest": 3}, "states_at_the_fermi_level_per_eV_per_atom_of_its_element": {"Ag 4d": 0.13, "Sb 5s": 0.25, "Sb 5p": 0.033, "Te 5s": 0.006, "Te 5p": 0.77, "Se 4p": 0.47}}, "structure": {"cell": {"a": 8.225, "c": 20.486}, "sites": [["Ag", "6c", 0, 0, 0.3946], ["Sb", "3a", 0, 0, 0], ["Sb", "9d", 0.5, 0, 0.5], ["Te", "6c", 0, 0, 0.2577], ["Se", "18h", 0.1578, 0.8422, 0.0876]], "relaxed_in": "r²SCAN+rVV10", "starting_structure": "a calculated one from the Alexandria database"}, "ground_state": {"method": "r²SCAN+rVV10", "program": "our DFT code", "energy_above_hull_meV_per_atom": 78, "magnetic_order": "none"}, "notes_on_the_results": {"notes": ["Part of Sb 5p lies far down, among the s bands, which pull its lower mark down to −11.1 eV, and can pull its centre too, which comes out at −4.40 eV, so neither is given as a value.", "Within 1.5 eV of the Fermi level the density of states, per eV and atom and averaged over about 0.1 eV, is highest (0.88) at the lower end of that range. Unaveraged, it is under 0.002, as in a gap or a very light band, from about +0.43 to +0.98 eV."]}, "run_times": {"this_property": ["Our DFT code, r²SCAN+rVV10 single point with density of states (14 atoms, 6×6×6 k-mesh, 10×10×10 k-mesh for the density of states): 40 s on 16 vCPUs (AMD EPYC)."]}}